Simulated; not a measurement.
{"formula": "KMnP", "space_group": "P4/nmm", "property": "lattice thermal conductivity", "of": {"temperature_K": 600}, "method": {"name": "the phonons' Boltzmann equation with three-phonon, four-phonon and isotope scattering but none by spins, and wave-like tunnelling between branches, on forces from r²SCAN", "program": "The DFT code, phono3py 4.13 and FourPhonon 1.3, with our own scripts for the force constants", "known_error": "In our test of r²SCAN near 300 K on 44 crystals that are bonded in three dimensions, it lay typically 13% above single crystals' measured values and 50% above polycrystals', and one in ten was off by a factor of 2. None of those was a metal or a magnet, or held hydrogen."}, "notes": ["The conductivity is a mean over directions, for the perfect lattice as it is at 0 K, whether or not that survives to this temperature.", "The force constants were fitted to the forces in 54 randomly displaced supercells, with Born charges found by perturbation theory with PBEsol+U, on the crystal as relaxed in that, with a U of 3.9 eV on Mn.", "The forces are those of the antiferromagnetic state that was calculated, at 0 K. Heat that the spins carry is left out, and so is their scattering of phonons. That scattering would lower the lattice's part, above all where the spins are disordered. In our test at 300 K, MnF₂, MnO and MnTe, and NiO and Fe₂O₃ with a U, came out at 0.7 to 1.4 times their measured conductivities, but Cr₂O₃ at 3.4 times.", "The strongest bonds set the cubic forces' share, which says little of a loosely held atom.", "The carriers' medians are weighted by the heat that each mode carries, and that of the free path needn't be the product of the other two. These medians follow whichever modes still carry the heat, so more scattering can raise them.", "The carriers' speed along a direction is only its part that way, and the figures that name no direction are of the mean.", "Branches are counted from the lowest at each wavevector.", "The phonons' mesh has 2,025 wavevectors, and a listed mode's share of the heat is that of all its equivalent wavevectors together. The modes nearest Γ also stand for the longer waves that the mesh misses, so their shares, and those of the lowest frequencies, depend on the mesh.", "Tunnelling between branches is in the conductivity, and is left out of the shares of the heat and of the medians.", "The heat capacity and the diffusivity too are the vibrations' alone.", "Wavevectors q are in the reciprocal axes of the conventional cell.", "The remaining notes are on the crystal's structure and ground state.", "r²SCAN can choose the wrong magnetic order, or give one to a crystal that really has none."], "caution": "The crystal's structure or ground state is in some doubt; see the notes after the results.", "values": {"conductivity_W_per_m_K": 3.7, "conductivity_by_axis_W_per_m_K": {"a": 5.0, "b": 5.0, "c": 1.1}, "isotopically_pure_conductivity_W_per_m_K": 3.7, "conductivity_in_100_nm_grains_W_per_m_K": 2.8, "conductivity_by_axis_within_one_100_nm_grain_W_per_m_K": {"a": 3.8, "b": 3.8, "c": 0.79}, "frequency_below_which_heat_is_carried_in_100_nm_grains_cm-1": {"50%": 71, "90%": 134}, "percent_of_heat_by_the_lowest_three_branches_in_100_nm_grains": 83, "lattice_thermal_diffusivity_mm2_per_s": 2.0, "isochoric_heat_capacity_MJ_per_m3_K": 1.79, "heat_carriers": {"median_free_path_nm": 22, "median_speed_km_per_s": 2.8, "median_lifetime_ps": 7.3, "percent_of_heat_capacity_that_carries_half_the_heat": 1.9}, "heat_carriers_along_the_best_direction": {"median_speed_km_per_s": 2.4, "median_lifetime_ps": 7.3, "percent_of_heat_capacity_that_carries_half_the_heat": 1.2}, "heat_carriers_along_the_worst_direction": {"median_speed_km_per_s": 1.2, "median_lifetime_ps": 9.7, "percent_of_heat_capacity_that_carries_half_the_heat": 0.47}, "frequency_below_which_heat_is_carried_cm-1": {"50%": 63, "90%": 125}, "percent_of_heat_by_frequency_cm-1": {"0 to 20": 5, "20 to 40": 18, "40 to 60": 21, "60 to 80": 23, "80 to 100": 16, "100 to 120": 5, "120 to 140": 5, "140 to 160": 3, "over 160": 4}, "percent_of_heat_by_branch": {"1": 30, "2": 29, "3": 27, "4": 1, "5": 2, "6": 2, "7 to 18": 8}, "modes_that_carry_the_most_heat": [{"branch": 3, "at": "q = (1/15, 0, 0)", "equivalent_wavevectors": 4, "frequency_cm-1": 28, "speed_km_per_s": 5.3, "lifetime_ps": 40, "percent_of_heat": 3.7}, {"branch": 3, "at": "q = (1/15, 0, 1/9)", "equivalent_wavevectors": 8, "frequency_cm-1": 32, "speed_km_per_s": 4.8, "lifetime_ps": 22, "percent_of_heat": 2.7}, {"branch": 2, "at": "q = (1/15, 1/15, 1/9)", "equivalent_wavevectors": 8, "frequency_cm-1": 30, "speed_km_per_s": 3.5, "lifetime_ps": 27, "percent_of_heat": 1.6}, {"branch": 3, "at": "q = (2/15, 0, 1/9)", "equivalent_wavevectors": 8, "frequency_cm-1": 57, "speed_km_per_s": 4.8, "lifetime_ps": 15, "percent_of_heat": 1.5}, {"branch": 3, "at": "q = (2/15, 1/15, 1/9)", "equivalent_wavevectors": 16, "frequency_cm-1": 62, "speed_km_per_s": 4.6, "lifetime_ps": 8.4, "percent_of_heat": 1.5}, {"branch": 2, "at": "q = (1/15, 1/15, 0)", "equivalent_wavevectors": 4, "frequency_cm-1": 28, "speed_km_per_s": 3.6, "lifetime_ps": 38, "percent_of_heat": 1.4}, {"branch": 2, "at": "q = (1/15, 0, 0)", "equivalent_wavevectors": 4, "frequency_cm-1": 18, "speed_km_per_s": 3.4, "lifetime_ps": 34, "percent_of_heat": 1.3}, {"branch": 2, "at": "q = (1/15, 0, 1/9)", "equivalent_wavevectors": 8, "frequency_cm-1": 21, "speed_km_per_s": 3.1, "lifetime_ps": 24, "percent_of_heat": 1.2}], "heat_capacity_weighted_anharmonic_linewidth_percent_of_frequency": 3.2, "cubic_forces_at_classical_thermal_displacements_percent_of_harmonic": 29, "four_phonon_percent_of_heat_carrying_phonons_scattering": 12, "tunnelling_percent_of_conductivity": 4}, "structure": {"origin_choice": 2, "cell": {"a": 4.215, "c": 7.688}, "sites": [["K", "2c", 0.25, 0.25, 0.3531], ["Mn", "2a", 0.75, 0.25, 0], ["P", "2c", 0.25, 0.25, 0.8256]], "relaxed_in": "r²SCAN", "starting_structure": "a measured one from the Crystallography Open Database"}, "ground_state": {"method": "r²SCAN", "program": "dft", "energy_above_hull_meV_per_atom": 0, "magnetic_order": "antiferromagnetic"}, "notes_on_the_results": {"notes": ["The conductivity would be 15% higher without four-phonon scattering, and 3% lower in the relaxation-time approximation.", "Our own correction for the longest sound waves, which phono3py's mesh samples poorly, gives 7% of the conductivity.", "The grains' walls are taken to scatter every phonon. The conductivity in grains includes 0.14 W/(m K) of tunnelling, which was calculated again with the walls' scattering added to the modes' widths. The values by axis within one grain include tunnelling.", "Tunnelling isn't calculated again for the mean values without four-phonon scattering and with one isotope of each element, but is held at 0.14 W/(m K).", "By the fitted force constants, the lowest optical mode at Γ is 116 cm⁻¹, moving the atoms mostly perpendicular to c, with 95% of its kinetic energy on K; and the lowest mode of the waves that double the cell, at Z, is 34 cm⁻¹, moving the atoms mostly perpendicular to c, with 51% of its kinetic energy on Mn, 27% on P and 22% on K. Under 40 cm⁻¹ the fit can be off by tens of cm⁻¹, and can hide a weak instability. A mode can be low because its atoms are heavy, so these shares needn't show which atom is held most loosely.", "A separate calculation of its harmonic spectrum, by frozen waves, found no imaginary mode at its own wavevectors.", "The remaining notes are on the crystal's structure and ground state.", "Without a U, the gap in r²SCAN of a compound with moments on an open d shell can be several times too narrow."]}, "run_times": {"this_property": ["Drawing of randomly displaced supercells: 1 s on 4 vCPUs (AMD EPYC).", "r²SCAN single point, 58 runs (spin-polarised): from 11 s (48 atoms, 4 k-points) to 57 s (60 atoms, 18 k-points) on 16 vCPUs (AMD EPYC), summing to 20 min.", "PBEsol+U single point, 2 runs (12 atoms, spin-polarised): 9 s (32 k-points) and 19 s (144 k-points) on 4 vCPUs (AMD EPYC).", "PBEsol+U relaxation (12 atoms, 32 k-points, spin-polarised, 6 steps): 11 s on 4 vCPUs (AMD EPYC).", "PBEsol+U single point with band energies (12 atoms, 144 k-points, bands at 42 k-points, spin-polarised): 12 s on 16 vCPUs (AMD EPYC).", "PBEsol+U single point with band energies (12 atoms, 144 k-points, bands at 3 k-points, spin-polarised): 18 s on 4 vCPUs (AMD EPYC).", "PBEsol+U DFPT permittivity and Born charges with their ground state (12 atoms, 100 k-points, further k-points of its own for the field's response, spin-polarised): 28 s on 16 vCPUs (AMD EPYC).", "phono3py and FourPhonon, phonon Boltzmann transport with three-phonon scattering and randomly sampled four-phonon processes, after a fit of force constants to given forces (6 atoms, 2,025 three-phonon q-points): 4.4 min on 16 vCPUs (AMD EPYC).", "Together these used 6.7 vCPU-hours."]}}